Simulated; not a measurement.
{"formula": "Bi4InS7", "space_group": "Cm", "property": "relaxed structure and formation energy", "method": {"name": "r²SCAN+rVV10", "program": "dft", "known_error": "On compounds with a large volume per atom in our tests, it missed measured formation enthalpies by 0.06 eV per atom and volumes by 1.7% on average. Its competing phases and elements may have used any of our builds. Put on one zero, their energies agreed within 0.13 meV per atom in nine of ten, but about one magnetic run in fifty ended in another state."}, "notes": ["The values with spin–orbit coupling rest on a further run, with no atom moved. All the others leave it out. In our tests on four compounds of Pb, formation energies lay 0.12 eV per atom below measured enthalpies on average without the coupling, and 0.03 below with it.", "The hull is built from a list of measured and predicted phases of these elements, in the same method. Most of those were relaxed by a learned potential and then loosely by DFT, which in a few left the potential's cell as it was.", "Without spin–orbit coupling, which lowers free atoms of Tl, Pb, Bi and Po, the cohesive energy is too high.", "The states at the Fermi level are averaged over about 0.1 eV.", "A label such as Bi1 counts that element's sites, in the structure's order.", "The formation energy is relative to rhombohedral Bi, fcc In and orthorhombic S₈.", "Our list of phases has no other structure of this formula, so none was compared."], "caution": "Some of these results are doubtful; see the notes after them.", "structure": {"cell": {"a": 13.053, "b": 4.005, "c": 11.845, "beta": 106.65}, "sites": [["Bi", "2a", 0, 0, 0], ["Bi", "2a", 0.1371, 0, 0.4356], ["Bi", "2a", 0.31, 0, 0.1662], ["Bi", "2a", 0.6808, 0, 0.7956], ["In", "2a", 0.8965, 0, 0.5655], ["S", "2a", 0.0381, 0, 0.7762], ["S", "2a", 0.2925, 0, 0.6407], ["S", "2a", 0.3421, 0, 0.9469], ["S", "2a", 0.5211, 0, 0.5226], ["S", "2a", 0.6606, 0, 0.0318], ["S", "2a", 0.7522, 0, 0.3614], ["S", "2a", 0.9603, 0, 0.2151]], "relaxed_in": "r²SCAN+rVV10", "before_relaxation": {"source": "a calculated one from the Alexandria database", "space_group": "Cm", "cell": {"a": 13.35, "b": 4.048, "c": 12.03, "beta": 104.62}, "sites": [["Bi", "2a", 0, 0, 0], ["Bi", "2a", 0.1194, 0, 0.4192], ["Bi", "2a", 0.2997, 0, 0.1388], ["Bi", "2a", 0.6394, 0, 0.7428], ["In", "2a", 0.8704, 0, 0.5567], ["S", "2a", 0.0083, 0, 0.7665], ["S", "2a", 0.2565, 0, 0.6309], ["S", "2a", 0.3537, 0, 0.9402], ["S", "2a", 0.5083, 0, 0.5219], ["S", "2a", 0.6612, 0, 0.0124], ["S", "2a", 0.7346, 0, 0.3514], ["S", "2a", 0.9469, 0, 0.2102]]}}, "values": {"formation_energy_eV_per_atom": -0.435, "energy_above_hull_meV_per_atom": 76, "cohesive_energy_eV_per_atom": 3.3, "band_gap_eV": 0.0, "states_at_fermi_level_per_eV_per_atom": 0.38, "unenhanced_sommerfeld_coefficient_mJ_per_K2_per_mol_of_atoms": 0.91, "density_g_per_cm3": 6.58, "volume_Å3_per_atom": 24.72, "magnetic_order": "none", "formation_energy_with_spin_orbit_eV_per_atom": -0.362, "band_gap_with_spin_orbit_eV": 0.0, "states_at_fermi_level_with_spin_orbit_per_eV_per_atom": 0.38, "dimensions_of_bonding": 3, "is_polar": true, "nearest_neighbours_Å": {"In–S": 2.61, "Bi–S": 2.68}, "neighbours": {"Bi1 and Bi2": "6 S at 2.68 to 2.95 Å [BiS₆ octahedron, angles 79 to 102°]", "Bi3": "7 S (3 at 2.75, 2 at 2.93 and 2 at 3.31 Å)", "Bi4": "8 S at 2.70 to 3.32 Å", "In": "6 S at 2.61 to 2.72 Å [InS₆ octahedron, angles 83 to 98°]", "S1": "1 In at 2.65 Å and 3 Bi (2 at 2.70 and 1 at 2.83 Å)", "S2": "3 Bi (1 at 2.68 and 2 at 3.32 Å) and 2 In at 2.71 Å", "S3 and S5": "5 Bi at 2.75 to 3.08 Å", "S4": "2 In at 2.72 Å and 3 Bi (2 at 2.87 and 1 at 3.31 Å)", "S6": "1 In at 2.61 Å and 4 Bi (2 at 2.79 and 2 at 3.31 Å)", "S7": "4 Bi (1 at 2.74, 2 at 2.75 and 1 at 2.95 Å)"}, "shortest_distances_of_other_pairs_Å": {"Bi–In": 3.85, "Bi–Bi": 3.96}, "lowest_mixture_of_other_formulas": [{"formula": "Bi2S3", "space_group": "Pnma", "share_of_atoms": 0.556, "formation_energy_eV_per_atom": -0.454, "structure_is_from": "the Materials Project"}, {"formula": "BiInS3", "space_group": "Pnma", "share_of_atoms": 0.417, "formation_energy_eV_per_atom": -0.623, "structure_is_by_analogy": true}, {"formula": "Bi", "share_of_atoms": 0.028}], "energy_above_that_mixture_meV_per_atom": 76}, "notes_on_the_results": {"notes": ["DFT reaches this structure both by itself and after a learned potential has taken the relaxation's first steps. No distortion of lower symmetry was looked for, except any that an order of spins or orbitals brings, so the crystal may be unstable against one.", "The crystal's relaxation moved far from the starting structure.", "Through its 6 to 8 S, each Bi shares faces with 0 to 2 Bi, edges with 5 to 8 Bi and 0 to 3 In, and corners with 2 to 6 Bi and 1 to 2 In. Through its 6 S, In shares edges with 6 Bi and 2 In, and corners with 7 Bi.", "No moments survive from a start with parallel spins.", "Its Fermi level lies about 0.6 eV above a gap of about 1.1 eV, with 1 electron between them for every 12 atoms."]}, "run_times": {"relaxation_and_ground_state": ["The learned potential PET-MAD, first guess at the structure, which DFT may not use (12 atoms): 13 s on 4 vCPUs (AMD EPYC).", "r²SCAN+rVV10 single point, 2 runs (12 atoms, 36 k-points, spin-polarised): 23 to 39 s each on 4 vCPUs.", "r²SCAN+rVV10 single point, 3 runs (12 atoms): from 8 s (120 k-points, light settings) to 19 s (384 k-points) on 16 vCPUs (AMD EPYC), summing to 39 s.", "r²SCAN+rVV10 relaxation, 4 runs (12 atoms): from 23 s (120 k-points, 9 steps) to 34 s (120 k-points, 11 steps) on 16 vCPUs (AMD EPYC), summing to 1.8 min.", "r²SCAN+rVV10 single point with band energies (12 atoms, 160 k-points, bands at 236 k-points): 33 s on 16 vCPUs (AMD EPYC).", "r²SCAN+rVV10 single point with density of states (12 atoms, 80 k-points, 640-point k-mesh for the density of states): 15 s on 16 vCPUs (AMD EPYC).", "r²SCAN+rVV10+SOC single point with density of states (12 atoms, 80 k-points, 640-point k-mesh for the density of states): 77 s on 16 vCPUs (AMD EPYC).", "Together these used 78 vCPU-minutes."]}}